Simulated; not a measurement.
{"material": "amorphous SiO₂/largely crystalline HfO₂ with an oxide layer of Sn", "family": "dipole layers between amorphous silica and largely crystalline hafnia", "design": {"dopant": "Sn", "codopant": null, "share": 50}, "added_cations_1e14_per_cm2": {"Sn": 7.26}, "method": "Learned potentials made this structure. NEP89 quenched the two films, and PET-MAD relaxed them, and then, with every mass set to 25 u, melted the middle of the stack at 5000 K, held it at 3200 K for 4.5 ps, cooled it to 1400 K in 9 ps and then to 100 K, and relaxed it. r²SCAN at 500 eV (PAW, Γ point, dipole correction) then relaxed it for up to 12 steps, towards 0.12 eV/Å. Atoms tagged 0 stayed where the potentials put them, and those tagged 2 moved as one body. The undoped stacks' and crystalline oxides' values were calculated beforehand in the DFT code, with the same PAW files. A threshold shift is the vacuum step of a blank, which is the same stack with a layer of HfO₂, less this stack's.", "check_against_measurements": "This method missed its check: for six elements, differences between mean shifts were 0.32 V off, where 0.25 was allowed and predicting no change gives 0.44. That supports a large change's direction, and not its size. The other quantities are unchecked. No measured shift was compared for Sn.", "limits": "There is no silicon channel, gate metal or fixed charge, and the layer was put at the interface by hand. The potentials have no explicit long-range electrostatics. PET-MAD's energies favour large dipoles more than r²SCAN's do, so it probably exaggerates differences between layers. The slab's free faces can set its gap. The melt's height is fixed by an assumed volume for each oxide, which the added thickness mostly repeats.", "note": "This is one small glass. Its step scatters from glass to glass by 0.6 to 1.2 V, depending on the layer, so only the mean of many is a prediction. A state's shares are as the DFT code divides it among the atoms, and another division would give other shares.", "zero_of_the_shifts": "The blank only adds HfO₂ to HfO₂, which should shift nothing, yet its vacuum step lies 0.26 ± 0.05 V from that of the stack with no layer, for an unknown cause. So the zero of these shifts is unsure by about that much, and those from the blank were mostly more negative than the measured ones. This layer's mean shift is negative from the blank and positive from the stack with no layer, so the calculation doesn't show which way it moves a threshold.", "threshold_shift_of_all_cells_V": {"mean": -0.005, "standard_error": 0.066, "cells": 121, "mean_from_the_stack_with_no_layer": 0.246}, "r2SCAN": {"vacuum_step_hafnia_less_silica_eV": -2.251, "slab_gap_eV": 2.282, "highest_filled_state_shares": {"O": 0.96, "Si": 0.02, "Hf": 0.01, "Sn": 0.01}, "lowest_empty_state_shares": {"O": 0.58, "Si": 0.01, "Hf": 0.07, "Sn": 0.34}, "threshold_shift_V": 0.574, "largest_force_left_eV_per_angstrom": 0.117, "dopants": {"Sn": {"effective_coordination_number": 5.34, "oxygen_bond_angstrom": 2.054, "share_of_its_oxygens_on_Si": 0.19, "share_of_its_oxygens_on_Hf": 0.84}}, "Si_O_Si_bridges": 43, "oxygens_on_one_Si": 10, "O_O_bonds": 0}, "structure_from_the_learned_potentials": {"cell_angstrom": [10.5, 10.5, 29.0], "elements": "O O O O Si O O Si Si Si O O Si O O O O Si Si O O O O O Si Si O Si O O O O O Si Si Si O Si Si Si Si O O O O O O Si O O O O O O O O O O Si Si Si O O Si O O Si O O O Si O O O Hf O O Hf O O O Hf O O Hf O Hf Hf O O O O Hf Hf Hf O O O Hf Hf O O O O O O O Hf Hf Hf Hf O O Hf Hf O O O O Hf O O Hf Hf O Hf O Hf O O O Hf O O O O O O Hf O O O O O O O O Sn O O Sn Sn Sn O O O O O O O Sn O Sn O Sn O Sn O", "tags": "010010111110011101101110100110101000000001110010011010100001000001101110212112121222212221121112211222222211111112221111121121121212121222221211111111111111111111111111", "positions_angstrom": [[6.782, 2.084, 7.399], [8.58, 8.303, 10.864], [2.41, 1.189, 8.196], [6.141, 0.869, 5.16], [0.678, 6.589, 12.151], [6.708, 7.78, 6.428], [1.006, 4.677, 16.972], [10.413, 0.923, 11.486], [10.139, 5.386, 9.674], [5.373, 7.175, 10.712], [3.237, 9.712, 13.277], [4.824, 8.987, 5.28], [7.979, 6.825, 6.846], [5.919, 0.016, 12.22], [4.033, 3.633, 9.886], [0.478, 6.525, 10.515], [10.348, 5.186, 8.081], [2.476, 0.342, 9.64], [8.035, 7.363, 9.677], [9.706, 1.882, 7.802], [1.353, 0.687, 10.773], [6.442, 7.709, 9.617], [8.565, 5.805, 9.999], [5.014, 4.557, 7.596], [5.232, 0.956, 11.093], [10.426, 5.354, 6.466], [1.465, 5.712, 6.014], [0.843, 3.666, 11.758], [2.201, 9.315, 9.179], [2.702, 5.34, 8.292], [0.163, 3.985, 10.31], [10.083, 3.88, 5.909], [10.499, 2.36, 12.246], [9.359, 0.531, 8.636], [7.016, 2.098, 5.786], [4.957, 0.007, 5.888], [5.346, 5.989, 5.338], [6.513, 0.741, 8.256], [1.21, 9.049, 7.92], [5.143, 7.518, 5.948], [9.977, 2.309, 6.255], [4.608, 6.102, 9.825], [4.258, 7.393, 13.888], [9.434, 7.087, 16.526], [9.336, 6.486, 5.97], [7.905, 10.429, 8.275], [3.865, 0.431, 10.409], [2.366, 6.455, 7.165], [0.948, 1.643, 5.92], [4.293, 8.185, 11.355], [6.189, 1.133, 9.79], [7.331, 5.355, 7.035], [2.034, 7.406, 12.443], [8.602, 1.874, 5.446], [0.731, 5.015, 12.654], [1.222, 7.476, 7.71], [6.362, 3.542, 5.386], [3.753, 7.246, 6.811], [2.174, 0.802, 6.6], [3.967, 3.595, 11.525], [5.979, 4.816, 6.316], [10.334, 9.829, 8.195], [5.356, 10.391, 7.485], [4.13, 4.898, 8.913], [1.809, 9.721, 6.572], [4.515, 4.882, 12.284], [10.296, 10.175, 14.311], [3.577, 0.885, 5.78], [9.381, 0.844, 10.24], [4.906, 2.326, 11.904], [3.419, 8.184, 12.742], [8.545, 7.534, 8.166], [7.688, 5.543, 22.014], [6.076, 9.251, 19.784], [2.436, 6.662, 22.311], [2.399, 6.82, 20.16], [7.435, 6.439, 14.233], [9.438, 1.41, 22.312], [2.231, 10.008, 16.561], [7.686, 8.069, 21.822], [6.248, 3.581, 16.643], [4.186, 4.078, 23.411], [4.178, 2.822, 21.828], [5.936, 8.034, 23.774], [2.436, 1.413, 22.312], [4.132, 1.615, 17.908], [5.938, 6.66, 22.306], [4.185, 9.327, 23.409], [2.439, 5.228, 23.84], [4.542, 4.426, 14.898], [6.054, 6.61, 16.264], [0.683, 8.068, 21.824], [7.538, 7.757, 19.641], [2.589, 0.294, 14.806], [4.221, 2.875, 19.559], [5.939, 5.226, 23.834], [0.684, 2.819, 21.83], [9.486, 7.333, 20.085], [6.102, 10.189, 17.97], [5.937, 1.411, 22.31], [9.437, 2.783, 23.782], [2.434, 8.035, 23.78], [5.936, 10.475, 23.837], [2.437, 10.477, 23.838], [4.186, 0.296, 22.018], [7.686, 2.819, 21.826], [1.001, 1.936, 17.942], [0.7, 2.951, 19.73], [7.561, 2.633, 19.611], [0.773, 2.814, 16.169], [4.241, 8.143, 19.714], [2.524, 4.064, 19.749], [0.458, 9.608, 18.373], [0.686, 9.324, 23.409], [7.687, 9.323, 23.407], [9.437, 10.473, 23.839], [2.444, 1.588, 20.115], [4.579, 1.057, 14.994], [8.62, 3.573, 18.014], [2.473, 0.213, 18.469], [1.238, 7.191, 17.889], [7.687, 0.294, 22.02], [7.486, 7.936, 15.824], [5.4, 5.813, 13.864], [9.436, 8.032, 23.777], [0.847, 8.141, 19.739], [5.966, 4.013, 19.364], [7.688, 4.077, 23.407], [7.339, 1.333, 17.943], [9.435, 5.226, 23.836], [7.674, 6.044, 18.432], [0.687, 4.075, 23.413], [7.584, 8.734, 17.852], [5.935, 2.786, 23.778], [9.974, 7.244, 13.001], [0.687, 0.292, 22.019], [0.688, 5.541, 22.02], [2.435, 2.786, 23.784], [9.438, 6.66, 22.307], [4.178, 8.071, 21.824], [9.431, 1.936, 20.174], [4.186, 5.545, 22.019], [1.016, 9.075, 14.606], [4.153, 6.627, 18.295], [5.864, 6.793, 20.221], [4.184, 9.545, 18.205], [6.181, 9.609, 16.007], [9.549, 5.42, 17.765], [7.388, 8.943, 13.921], [2.402, 3.239, 11.813], [0.411, 8.624, 16.56], [8.067, 7.549, 12.637], [6.214, 0.104, 14.18], [9.319, 9.627, 15.537], [3.933, 4.188, 17.667], [6.328, 6.668, 11.957], [5.88, 1.605, 20.17], [0.069, 4.83, 19.372], [2.48, 9.366, 19.989], [9.494, 3.33, 15.55], [2.4, 5.533, 18.367], [0.589, 1.039, 14.802], [7.89, 2.519, 16.322], [2.552, 2.39, 15.399], [4.393, 2.872, 16.07], [7.484, 1.502, 14.702], [5.768, 5.361, 17.796], [9.994, 10.375, 12.718]]}, "structure_after_r2SCAN": {"cell_angstrom": [10.5, 10.5, 29.0], "elements": "O O O O Si O O Si Si Si O O Si O O O O Si Si O O O O O Si Si O Si O O O O O Si Si Si O Si Si Si Si O O O O O O Si O O O O O O O O O O Si Si Si O O Si O O Si O O O Si O O O Hf O O Hf O O O Hf O O Hf O Hf Hf O O O O Hf Hf Hf O O O Hf Hf O O O O O O O Hf Hf Hf Hf O O Hf Hf O O O O Hf O O Hf Hf O Hf O Hf O O O Hf O O O O O O Hf O O O O O O O O Sn O O Sn Sn Sn O O O O O O O Sn O Sn O Sn O Sn O", "tags": "010010111110011101101110100110101000000001110010011010100001000001101110212112121222212221121112211222222211111112221111121121121212121222221211111111111111111111111111", "positions_angstrom": [[6.782, 2.084, 7.399], [8.646, 8.328, 10.814], [2.41, 1.189, 8.196], [6.141, 0.869, 5.16], [0.762, 6.541, 12.11], [6.708, 7.78, 6.428], [1.204, 4.579, 16.704], [10.432, 0.921, 11.446], [10.162, 5.364, 9.666], [5.43, 7.163, 10.654], [3.282, 9.686, 13.075], [4.824, 8.987, 5.28], [7.979, 6.825, 6.846], [5.975, -0.03, 12.122], [4.029, 3.63, 9.881], [0.551, 6.477, 10.482], [10.348, 5.186, 8.081], [2.491, 0.338, 9.619], [8.069, 7.373, 9.661], [9.706, 1.882, 7.802], [1.373, 0.719, 10.741], [6.49, 7.736, 9.587], [8.604, 5.825, 10.035], [5.014, 4.557, 7.596], [5.24, 0.943, 11.06], [10.426, 5.354, 6.466], [1.465, 5.712, 6.014], [0.861, 3.636, 11.737], [2.2, 9.31, 9.181], [2.702, 5.34, 8.292], [0.158, 3.952, 10.302], [10.083, 3.88, 5.909], [10.518, 2.338, 12.25], [9.359, 0.531, 8.636], [7.016, 2.098, 5.786], [4.957, 0.007, 5.888], [5.346, 5.989, 5.338], [6.513, 0.741, 8.256], [1.21, 9.049, 7.92], [5.143, 7.518, 5.948], [9.977, 2.309, 6.255], [4.666, 6.09, 9.787], [4.364, 7.414, 13.804], [9.619, 6.938, 16.311], [9.336, 6.486, 5.97], [7.905, 10.429, 8.275], [3.878, 0.409, 10.389], [2.366, 6.455, 7.165], [0.948, 1.643, 5.92], [4.345, 8.172, 11.256], [6.188, 1.178, 9.771], [7.331, 5.355, 7.035], [2.148, 7.292, 12.392], [8.602, 1.874, 5.446], [0.75, 4.98, 12.641], [1.222, 7.476, 7.71], [6.362, 3.542, 5.386], [3.753, 7.246, 6.811], [2.174, 0.802, 6.6], [3.985, 3.578, 11.515], [5.979, 4.816, 6.316], [10.334, 9.829, 8.195], [5.356, 10.391, 7.485], [4.13, 4.898, 8.913], [1.809, 9.721, 6.572], [4.562, 4.863, 12.253], [10.371, 10.062, 14.184], [3.577, 0.885, 5.78], [9.376, 0.864, 10.231], [4.9, 2.289, 11.905], [3.496, 8.137, 12.637], [8.545, 7.534, 8.166], [7.85, 5.35, 21.722], [6.236, 9.047, 19.563], [2.598, 6.469, 22.018], [2.542, 6.63, 19.879], [7.591, 6.319, 14.089], [9.6, 1.217, 22.02], [2.428, 9.866, 16.323], [7.848, 7.876, 21.53], [6.405, 3.472, 16.326], [4.348, 3.885, 23.118], [4.34, 2.629, 21.535], [6.098, 7.842, 23.481], [2.598, 1.22, 22.02], [4.25, 1.488, 17.638], [6.1, 6.468, 22.013], [4.347, 9.134, 23.116], [2.601, 5.035, 23.548], [4.576, 4.444, 14.823], [6.161, 6.514, 16.03], [0.845, 7.875, 21.532], [7.702, 7.561, 19.366], [2.704, 0.234, 14.606], [4.377, 2.718, 19.291], [6.101, 5.033, 23.542], [0.846, 2.626, 21.537], [9.649, 7.133, 19.792], [6.268, 10.078, 17.8], [6.099, 1.218, 22.018], [9.599, 2.59, 23.49], [2.596, 7.842, 23.488], [6.098, 10.282, 23.545], [2.599, 10.284, 23.546], [4.348, 0.103, 21.726], [7.848, 2.626, 21.534], [1.159, 1.818, 17.652], [0.855, 2.786, 19.447], [7.728, 2.456, 19.337], [0.905, 2.719, 15.893], [4.402, 7.982, 19.435], [2.673, 3.897, 19.488], [0.588, 9.454, 18.108], [0.848, 9.131, 23.117], [7.849, 9.13, 23.115], [9.599, 10.28, 23.546], [2.593, 1.423, 19.842], [4.708, 0.962, 14.82], [8.777, 3.416, 17.79], [2.629, 0.055, 18.214], [1.483, 7.087, 17.598], [7.849, 0.101, 21.728], [7.652, 7.838, 15.644], [5.491, 5.814, 13.8], [9.598, 7.839, 23.484], [1.002, 7.974, 19.455], [6.141, 3.828, 19.085], [7.85, 3.884, 23.115], [7.514, 1.201, 17.661], [9.598, 5.033, 23.544], [7.833, 5.886, 18.102], [0.849, 3.882, 23.121], [7.753, 8.614, 17.644], [6.097, 2.593, 23.486], [10.084, 7.256, 12.938], [0.849, 0.099, 21.727], [0.851, 5.348, 21.728], [2.597, 2.593, 23.492], [9.6, 6.467, 22.015], [4.34, 7.878, 21.532], [9.599, 1.744, 19.895], [4.348, 5.352, 21.727], [1.126, 8.988, 14.419], [4.304, 6.473, 18.028], [6.026, 6.584, 19.922], [4.358, 9.431, 17.996], [6.317, 9.506, 15.848], [9.71, 5.238, 17.464], [7.499, 8.839, 13.775], [2.42, 3.226, 11.807], [0.579, 8.46, 16.324], [8.18, 7.436, 12.512], [6.35, -0.002, 14.043], [9.424, 9.454, 15.394], [4.105, 4.029, 17.468], [6.376, 6.637, 11.892], [6.043, 1.388, 19.86], [0.238, 4.677, 19.077], [2.624, 9.185, 19.716], [9.618, 3.36, 15.35], [2.562, 5.378, 18.108], [0.643, 0.923, 14.725], [8.053, 2.418, 16.069], [2.671, 2.33, 15.095], [4.509, 2.779, 15.823], [7.696, 1.351, 14.487], [5.918, 5.211, 17.526], [10.04, 10.323, 12.624]]}, "run_times": ["melt and quench of 2 cells with the learned potential PET-MAD, 64 runs (168 atoms): 2,210 to 6,397 s each on 4 vCPUs (AMD EPYC, Intel Xeon).", "r²SCAN relaxation, 126 runs (168 atoms): 108 to 1,826 s each on 16 vCPUs (AMD EPYC, Intel Xeon).", "HSE06 single point, 4 runs (168 atoms): 455 to 894 s each on 16 vCPUs (AMD EPYC, Intel Xeon)."]}